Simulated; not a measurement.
{"formula": "Hf2NbFe", "space_group": "P4/mmm", "property": "orbital make-up of the electronic states", "method": {"name": "r²SCAN, with Löwdin's projections of the states", "program": "our DFT code", "known_error": "In our tests on 61 crystals, our DFT code and VASP agreed within 0.05 eV on a centre and 1 point on a share nine times in ten, but another choice of orbitals often changes a share by 10 to 60% of itself, and typically moves a centre by 0.1 eV, or by 0.3 for an early metal's d and 0.7 for a metal's p."}, "notes": ["Our DFT code projects the states on free atoms' orbitals, made orthogonal by Löwdin's method, and our own script averages over energy, so counts and shares are approximate.", "A shell's centre is the mean energy of the middle 80% of its filled states, over all its element's atoms, and its marks are the means around their 10% and 90% points. Its count includes its share of the bonds, so a formally empty shell has one too.", "Energies are from the Fermi level, and states are counted down to −12 eV, or −17 for Hf 5d and Nb 4d. A shell may have gaps between its marks, so its centre is a mean and needn't be a level. Weight in a distant band can pull a mark far out, and the centre too.", "Densities of states are of both spins, and are converged to about 5%, except beside narrow peaks and in dips. Those at the Fermi level are averaged over about 0.1 eV, so beside a steep edge they take in its tail.", "The rest of the states lies in shells that aren't named, such as most elements' outer s, or in no orbital, as between the atoms. Most metals' empty p shells aren't projected on, so their neighbours' counts and shares take in part of that weight.", "These states are calculated without spin–orbit coupling, which would split Hf 5d.", "The remaining notes are on the crystal's structure and ground state.", "r²SCAN puts the magnetic metals Cr, Fe and Co too low in energy beside many of their compounds, so one that has been made can seem unstable, most of all where that element is among its competing phases.", "r²SCAN can give a metal moments that are too large, or that the real one lacks, and can choose the wrong order."], "structure": {"cell": {"a": 3.166, "c": 7.132}, "sites": [["Hf", "2g", 0, 0, 0.284], ["Nb", "1c", 0.5, 0.5, 0], ["Fe", "1d", 0.5, 0.5, 0.5]], "relaxed_in": "r²SCAN", "starting_structure": "a calculated one from the Alexandria database"}, "values": {"filled_shells": {"Hf 5d": {"electrons_per_atom": 3.0, "centre_eV": -2.02, "lower_mark_eV": -3.7, "upper_mark_eV": -0.5}, "Nb 4d": {"electrons_per_atom": 4.4, "centre_eV": -1.62, "lower_mark_eV": -3.3, "upper_mark_eV": -0.4}, "Fe 3d": {"electrons_per_atom": 6.9, "centre_eV": -1.59, "lower_mark_eV": -3.1, "upper_mark_eV": -0.5}}, "states_at_the_fermi_level_per_eV_per_atom": 0.73, "mean_states_per_eV_per_atom_in_ranges_from_the_fermi_level": {"−1.5 to 0 eV": 1.47, "−0.3 to 0 eV": 0.84, "0 to 0.3 eV": 0.71, "0 to 1.5 eV": 0.84}, "shares_at_the_fermi_level_percent": {"Hf 5d": 37, "Nb 4d": 31, "Fe 3d": 16, "the rest": 15}, "states_at_the_fermi_level_per_eV_per_atom_of_its_element": {"Hf 5d": 0.54, "Nb 4d": 0.91, "Fe 3d": 0.48}}, "ground_state": {"method": "r²SCAN", "program": "our DFT code", "energy_above_hull_meV_per_atom": 98, "magnetic_order": "ferromagnetic"}, "notes_on_the_results": {"notes": ["Within 1.5 eV of the Fermi level the density of states, per eV and atom and averaged over about 0.1 eV, is highest (2.15) at −1.20 eV. It stays above half of that from −1.98 to −0.33 eV, which reaches beyond those 1.5 eV. Within 1.5 eV of the Fermi level it is lowest (0.69) at the upper end of that range."]}, "run_times": {"this_property": ["Our DFT code, r²SCAN single point with density of states (4 atoms, 605 k-points, 3,969-point k-mesh for the density of states, spin-polarised): 60 s on 4 vCPUs (AMD EPYC)."]}}